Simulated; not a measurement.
{"material": "amorphous SiO₂/largely crystalline HfO₂ with an oxide layer of 75% Dy and 25% Cs", "family": "dipole layers between amorphous silica and largely crystalline hafnia", "design": {"dopant": "Dy", "codopant": "Cs", "share": 25}, "added_cations_1e14_per_cm2": {"Cs": 1.81, "Dy": 5.44}, "method": "Learned potentials made this structure. NEP89 quenched the two films, and PET-MAD relaxed them, and then, with every mass set to 25 u, melted the middle of the stack at 5000 K, held it at 3200 K for 4.5 ps, cooled it to 1400 K in 9 ps and then to 100 K, and relaxed it. r²SCAN in our DFT code at 500 eV (PAW, Γ point, dipole correction) then relaxed it for up to 12 steps, towards 0.12 eV/Å. Atoms tagged 0 stayed where the potentials put them, and those tagged 2 moved as one body. The undoped stacks' and crystalline oxides' values were calculated beforehand in our DFT code, with the same PAW files. A threshold shift is the vacuum step of a blank, which is the same stack with a layer of HfO₂, less this stack's. The learned potential is poor for open 4f shells, so it melted Y in place of Dy, and only the DFT relaxation tells the two apart. There Dy is trivalent, with its 4f electrons held in the core, so their levels are left out of the gap.", "check_against_measurements": "This method missed its check: for six elements, differences between mean shifts were 0.32 V off, where 0.25 was allowed and predicting no change gives 0.44. That supports a large change's direction, and not its size. The other quantities are unchecked. No measured shift was compared for Cs. Measured with Dy alone, in other stacks: about −0.25 V from a 1 nm cap, of which an unknown share reached the interface (Van Elshocht et al., Journal of Vacuum Science and Technology B 27, 209, 2009).", "limits": "There is no silicon channel, gate metal or fixed charge, and the layer was put at the interface by hand. The potentials have no explicit long-range electrostatics. PET-MAD's energies favour large dipoles more than r²SCAN's do, so it probably exaggerates differences between layers. The slab's free faces can set its gap. The melt's height is fixed by an assumed volume for each oxide, which the added thickness mostly repeats.", "note": "This is one small glass. Its step scatters from glass to glass by 0.6 to 1.2 V, depending on the layer, so only the mean of many is a prediction. A state's shares are as our DFT code divides it among the atoms, and another division would give other shares.", "caution": "Some of these results are doubtful; see the notes after them.", "zero_of_the_shifts": "The blank only adds HfO₂ to HfO₂, which should shift nothing, yet its vacuum step lies 0.26 ± 0.05 V from that of the stack with no layer, for an unknown cause. So the zero of these shifts is unsure by about that much, and those from the blank were mostly more negative than the measured ones.", "threshold_shift_of_all_cells_V": {"mean": -0.76, "standard_error": 0.079, "cells": 125, "mean_from_the_stack_with_no_layer": -0.489}, "r2SCAN": {"vacuum_step_hafnia_less_silica_eV": -1.774, "slab_gap_eV": 3.588, "highest_filled_state_shares": {"Si": 0.0, "O": 0.94, "Hf": 0.01, "Dy": 0.04, "Cs": 0.0}, "lowest_empty_state_shares": {"Si": 0.0, "O": 0.4, "Hf": 0.59, "Dy": 0.01, "Cs": 0.0}, "threshold_shift_V": 0.158, "largest_force_left_eV_per_angstrom": 0.11, "dopants": {"Cs": {"effective_coordination_number": 4.81, "oxygen_bond_angstrom": 3.079, "share_of_its_oxygens_on_Si": 0.6, "share_of_its_oxygens_on_Hf": 0.3}, "Dy": {"effective_coordination_number": 4.75, "oxygen_bond_angstrom": 2.211, "share_of_its_oxygens_on_Si": 0.35, "share_of_its_oxygens_on_Hf": 0.65}}, "Si_O_Si_bridges": 44, "oxygens_on_one_Si": 8, "O_O_bonds": 0}, "structure_from_the_learned_potentials": {"cell_angstrom": [10.5, 10.5, 29.0], "elements": "Si O Si O O O O O O Si O O O O Si Si O Si O Si O O O O Si O Si Si O O Si O O Si Si Si O O O Si O Si O O O Si Si Si Si O O O O O O O O O O O Si Si O O Si O O Si O O O O Hf O O O O O O O O O O O Hf Hf Hf O Hf O O O O O Hf Hf O O Hf O Hf O O O Hf O O O O Hf Hf O O Hf O O O O Hf Hf O O Hf Hf O O Hf O O Hf O O O Hf Hf O O O Hf O Hf O Hf O Dy O Cs Dy Dy O O Dy O Dy O Cs Dy O O O O O", "tags": "111010101100101011100001100001100000100110101101111001101110001000011100111121222112111212221112212122221211222122212111211211122111122112212222111111111111111111", "positions_angstrom": [[4.522, 9.771, 11.726], [0.182, 0.69, 10.125], [4.438, 10.403, 14.812], [9.895, 1.526, 5.995], [6.1, 2.752, 12.07], [2.95, 8.216, 5.273], [3.45, 1.16, 15.271], [3.954, 6.67, 8.698], [8.744, 2.399, 11.867], [9.814, 1.852, 12.977], [7.539, 0.433, 5.226], [5.524, 9.154, 5.198], [3.809, 3.35, 16.91], [8.316, 4.594, 7.638], [6.962, 8.701, 10.55], [4.426, 3.384, 8.521], [3.356, 3.021, 12.355], [7.224, 4.467, 8.777], [1.829, 2.646, 10.246], [0.412, 2.685, 6.538], [1.203, 8.597, 7.184], [1.874, 0.763, 8.162], [1.94, 2.366, 6.121], [7.383, 5.833, 9.631], [8.294, 6.059, 10.931], [10.326, 4.081, 5.973], [7.068, 9.426, 5.668], [8.041, 10.284, 8.268], [0.317, 2.795, 8.167], [6.016, 8.076, 9.417], [1.846, 3.278, 11.73], [9.375, 7.399, 7.218], [2.1, 6.208, 6.767], [9.219, 7.242, 5.601], [4.06, 9.236, 5.927], [2.875, 1.327, 6.972], [0.76, 2.601, 12.72], [3.12, 4.274, 8.192], [8.546, 5.795, 5.276], [7.5, 3.288, 11.457], [6.079, 9.28, 11.771], [1.636, 7.568, 5.994], [8.018, 7.654, 11.282], [5.764, 4.244, 8.167], [7.506, 3.293, 9.852], [4.61, 2.414, 11.517], [8.265, 1.59, 6.103], [4.457, 8.199, 8.973], [0.934, 6.161, 10.892], [4.568, 3.075, 10.067], [7.78, 9.936, 9.847], [0.289, 7.352, 5.068], [3.415, 0.221, 5.928], [9.843, 5.734, 10.834], [3.857, 8.961, 10.388], [9.588, 9.929, 7.932], [5.892, 3.939, 14.635], [4.419, 0.826, 11.341], [9.956, 0.254, 12.879], [7.849, 1.303, 7.682], [10.303, 8.498, 7.982], [2.657, 5.803, 8.242], [1.548, 6.022, 9.391], [7.112, 9.356, 7.3], [8.732, 4.411, 6.094], [4.313, 8.902, 7.478], [8.168, 8.371, 5.066], [0.984, 1.695, 9.204], [4.024, 9.664, 13.307], [10.384, 8.137, 9.519], [4.19, 2.051, 7.618], [7.878, 3.098, 5.602], [4.287, 9.77, 18.353], [6.053, 3.484, 18.159], [0.689, 5.766, 20.229], [5.989, 0.724, 18.174], [0.748, 4.19, 23.932], [4.31, 0.563, 20.222], [4.25, 4.19, 23.933], [0.75, 9.439, 23.933], [9.502, 1.781, 21.923], [8.051, 3.995, 16.555], [2.438, 5.841, 18.314], [7.75, 9.438, 23.932], [7.68, 9.865, 18.69], [4.379, 4.863, 18.168], [6.041, 7.246, 19.84], [4.251, 9.439, 23.933], [2.508, 7.3, 19.739], [6.001, 9.756, 22.113], [5.998, 1.783, 21.924], [9.501, 9.756, 22.112], [7.734, 8.432, 20.131], [4.318, 8.423, 19.905], [0.718, 4.804, 18.298], [2.499, 8.288, 23.504], [4.247, 6.999, 23.87], [0.676, 0.872, 16.531], [9.501, 3.039, 23.506], [9.496, 5.983, 18.18], [4.25, 5.624, 22.403], [7.752, 4.19, 23.934], [7.752, 6.997, 23.873], [4.252, 1.749, 23.88], [9.504, 7.298, 19.756], [2.5, 4.508, 22.114], [0.883, 3.762, 16.399], [5.892, 0.593, 14.783], [9.501, 4.503, 22.11], [6.0, 3.039, 23.506], [9.501, 8.288, 23.504], [7.7, 0.612, 20.305], [0.75, 6.997, 23.877], [4.252, 0.377, 22.407], [2.494, 7.034, 21.919], [4.343, 5.909, 20.147], [0.751, 1.748, 23.879], [4.197, 3.174, 19.853], [7.812, 4.595, 18.522], [2.249, 2.145, 16.617], [2.502, 1.786, 21.925], [9.664, 3.456, 18.637], [9.309, 1.921, 19.856], [2.5, 3.041, 23.508], [0.694, 0.864, 20.134], [0.742, 8.337, 19.937], [2.681, 1.883, 19.876], [6.002, 4.506, 22.115], [6.001, 7.032, 21.921], [5.907, 2.092, 19.735], [9.311, 8.789, 18.161], [1.726, 3.092, 18.69], [7.786, 5.882, 20.259], [7.752, 0.374, 22.406], [0.75, 5.626, 22.403], [2.568, 8.682, 18.155], [6.255, 6.033, 18.2], [7.75, 1.747, 23.875], [0.752, 0.376, 22.406], [7.655, 3.146, 20.044], [7.752, 5.623, 22.404], [9.504, 7.032, 21.921], [6.0, 8.289, 23.503], [2.501, 9.76, 22.116], [9.602, 2.429, 16.462], [1.623, 4.887, 11.719], [8.337, 9.502, 14.783], [5.742, 7.344, 16.277], [0.054, 9.383, 11.207], [8.98, 0.914, 18.122], [9.177, 2.438, 14.36], [5.621, 2.472, 16.01], [7.728, 4.887, 12.019], [0.734, 9.94, 18.266], [7.262, 6.808, 14.957], [2.371, 6.034, 14.427], [7.696, 4.805, 14.513], [6.111, 8.648, 18.108], [2.859, 0.803, 18.115], [4.426, 9.284, 16.029], [1.128, 7.485, 11.779], [4.288, 5.942, 16.539]]}, "structure_after_r2SCAN": {"cell_angstrom": [10.5, 10.5, 29.0], "elements": "Si O Si O O O O O O Si O O O O Si Si O Si O Si O O O O Si O Si Si O O Si O O Si Si Si O O O Si O Si O O O Si Si Si Si O O O O O O O O O O O Si Si O O Si O O Si O O O O Hf O O O O O O O O O O O Hf Hf Hf O Hf O O O O O Hf Hf O O Hf O Hf O O O Hf O O O O Hf Hf O O Hf O O O O Hf Hf O O Hf Hf O O Hf O O Hf O O O Hf Hf O O O Hf O Hf O Hf O Dy O Cs Dy Dy O O Dy O Dy O Cs Dy O O O O O", "tags": "111010101100101011100001100001100000100110101101111001101110001000011100111121222112111212221112212122221211222122212111211211122111122112212222111111111111111111", "positions_angstrom": [[4.484, 9.667, 11.629], [0.208, 0.673, 10.113], [4.15, 9.903, 14.647], [9.895, 1.526, 5.995], [6.194, 2.619, 12.019], [2.95, 8.216, 5.273], [3.098, 0.594, 15.059], [3.954, 6.67, 8.698], [8.841, 2.218, 11.584], [9.783, 1.656, 12.795], [7.539, 0.433, 5.226], [5.524, 9.154, 5.198], [3.288, 2.762, 16.645], [8.316, 4.594, 7.638], [6.97, 8.631, 10.518], [4.426, 3.384, 8.521], [3.374, 2.91, 12.336], [7.221, 4.435, 8.752], [1.866, 2.605, 10.222], [0.412, 2.685, 6.538], [1.203, 8.597, 7.184], [1.874, 0.763, 8.162], [1.94, 2.366, 6.121], [7.372, 5.763, 9.648], [8.289, 5.966, 10.942], [10.326, 4.081, 5.973], [7.068, 9.426, 5.668], [8.041, 10.284, 8.268], [0.317, 2.795, 8.167], [6.019, 8.014, 9.386], [1.857, 3.152, 11.736], [9.375, 7.399, 7.218], [2.1, 6.208, 6.767], [9.219, 7.242, 5.601], [4.06, 9.236, 5.927], [2.875, 1.327, 6.972], [0.762, 2.403, 12.687], [3.12, 4.274, 8.192], [8.546, 5.795, 5.276], [7.574, 3.127, 11.311], [6.041, 9.188, 11.725], [1.636, 7.568, 5.994], [7.954, 7.546, 11.298], [5.764, 4.244, 8.167], [7.494, 3.187, 9.728], [4.648, 2.337, 11.505], [8.265, 1.59, 6.103], [4.475, 8.176, 8.929], [0.951, 6.042, 10.916], [4.605, 3.036, 10.066], [7.74, 9.895, 9.829], [0.289, 7.352, 5.068], [3.415, 0.221, 5.928], [9.844, 5.693, 10.828], [3.816, 8.944, 10.282], [9.588, 9.929, 7.932], [5.375, 3.571, 14.505], [4.438, 0.746, 11.353], [9.944, 0.055, 12.783], [7.849, 1.303, 7.682], [10.303, 8.498, 7.982], [2.657, 5.803, 8.242], [1.56, 5.969, 9.414], [7.112, 9.356, 7.3], [8.732, 4.411, 6.094], [4.313, 8.902, 7.478], [8.168, 8.371, 5.066], [0.985, 1.689, 9.189], [3.807, 9.35, 13.08], [10.416, 8.164, 9.532], [4.19, 2.051, 7.618], [7.878, 3.098, 5.602], [3.795, 9.063, 18.036], [5.477, 2.834, 17.976], [0.136, 5.018, 19.945], [5.487, 0.016, 17.93], [0.227, 3.424, 23.63], [3.781, -0.198, 19.931], [3.729, 3.424, 23.63], [0.228, 8.673, 23.631], [8.98, 1.015, 21.621], [7.403, 3.106, 16.294], [1.888, 5.139, 18.04], [7.229, 8.672, 23.63], [7.186, 9.129, 18.385], [3.848, 4.253, 17.878], [5.538, 6.524, 19.539], [3.73, 8.673, 23.63], [1.995, 6.608, 19.439], [5.48, 8.99, 21.811], [5.477, 1.017, 21.621], [8.98, 8.99, 21.81], [7.233, 7.69, 19.829], [3.809, 7.69, 19.582], [0.196, 4.061, 18.034], [1.978, 7.522, 23.201], [3.726, 6.233, 23.568], [0.222, 0.199, 16.213], [8.98, 2.273, 23.203], [8.968, 5.225, 17.869], [3.729, 4.858, 22.1], [7.231, 3.423, 23.631], [7.231, 6.231, 23.571], [3.73, 0.983, 23.578], [8.994, 6.55, 19.447], [1.979, 3.742, 21.812], [0.373, 3.086, 16.16], [5.608, 0.091, 14.696], [8.98, 3.737, 21.808], [5.479, 2.272, 23.204], [8.98, 7.522, 23.202], [7.222, -0.152, 20.01], [0.229, 6.231, 23.575], [3.73, -0.389, 22.105], [1.973, 6.268, 21.617], [3.834, 5.187, 19.848], [0.23, 0.982, 23.576], [3.651, 2.418, 19.623], [7.283, 3.838, 18.259], [1.788, 1.489, 16.353], [1.981, 1.02, 21.623], [9.14, 2.704, 18.329], [8.798, 1.16, 19.553], [1.979, 2.274, 23.205], [0.175, 0.103, 19.828], [0.226, 7.604, 19.634], [2.166, 1.129, 19.587], [5.48, 3.74, 21.813], [5.48, 6.266, 21.619], [5.363, 1.368, 19.473], [8.816, 8.036, 17.864], [1.193, 2.354, 18.429], [7.267, 5.126, 19.965], [7.23, -0.392, 22.103], [0.229, 4.86, 22.101], [2.047, 7.987, 17.839], [5.793, 5.342, 17.883], [7.229, 0.981, 23.573], [0.231, -0.39, 22.104], [7.148, 2.379, 19.75], [7.231, 4.857, 22.101], [8.982, 6.265, 21.619], [5.479, 7.523, 23.201], [1.98, 8.994, 21.814], [9.127, 1.723, 16.172], [1.573, 4.75, 11.755], [8.028, 8.911, 14.261], [5.354, 6.67, 15.977], [0.424, 9.356, 11.196], [8.51, 0.156, 17.814], [8.952, 2.226, 14.08], [5.205, 2.008, 15.81], [7.77, 4.696, 11.946], [0.208, 9.237, 17.952], [7.043, 6.182, 14.832], [1.554, 5.797, 14.627], [7.291, 4.171, 14.305], [5.613, 7.931, 17.823], [2.382, 0.109, 17.802], [4.059, 8.689, 15.761], [1.185, 7.342, 11.817], [3.753, 5.431, 16.332]]}, "notes_on_the_results": {"known_limit": "Where our DFT code holds a lanthanide's 4f shell in the core, it uses pslibrary's PAW files with an added f projector. That projector was set by agreement with VASP, so a repeat in VASP isn't wholly independent. "}, "run_times": ["melt and quench of 2 cells with the learned potential PET-MAD, 64 runs (162 atoms): 1,912 to 5,877 s each on 4 vCPUs (AMD EPYC, Intel Xeon).", "r²SCAN relaxation in our DFT code, 126 runs (162 atoms): 134 to 1,678 s each on 16 vCPUs (AMD EPYC, Intel Xeon).", "HSE06 single point in our DFT code, 4 runs (162 atoms): 499 to 772 s each on 16 vCPUs (AMD EPYC)."]}